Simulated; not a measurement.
{"formula": "KLiHfF6", "space_group": "P-31c", "property": "phonon spectrum", "method": {"name": "harmonic phonons by finite displacements in r²SCAN", "program": "The DFT code for the forces and phonopy 4.13 for the interpolation, with our own scripts for the force constants and sums", "known_error": "In our tests of r²SCAN on insulators without moments, the highest optical frequency at Γ, without any longitudinal shift, was typically 1.3% from the measured one (91 crystals) and the entropy at 298 K 1.2% (62), with nine in ten within about 6 and 4%, but one soft polar mode was 30% too low."}, "notes": ["The force constants are from frozen waves at 4 distinct wavevectors, on a superlattice that is at least 10 Å across.", "The LO–TO splitting is from Born charges and ε∞ found by perturbation theory with r²SCAN.", "The sums over the modes are given whether or not the crystal survives to each temperature, and leave out anharmonicity and thermal expansion.", "An instability between the calculated wavevectors could be missed, as could a weak one to a uniform strain.", "The Debye temperature is that of a Debye spectrum with the same mean frequency, and can lie far from the usual one, which rests on the sound waves.", "The dispersion's lines are in the reciprocal axes of the conventional cell, and run from Γ up to the wave that doubles the primitive cell. A point with * is interpolated, which is least sure for the lowest branches, and can make a real mode imaginary. At ζ = 0 the longitudinal modes have their shift for that direction.", "The values leave out spin–orbit coupling.", "The remaining notes are on the crystal's structure and ground state.", "The gap of a halide in r²SCAN is typically 25 to 35% too narrow, by our tests."], "values": {"has_imaginary_modes": false, "highest_frequency_cm-1": 594, "optical_frequencies_at_gamma_cm-1": [38, 38, 53, 86, 86, 97, 102, 102, 104, 104, 111, 111, 126, 144, 146, 146, 152, 154, 154, 168, 172, 175, 190, 205, 205, 205, 205, 266, 274, 274, 274, 274, 283, 313, 320, 369, 369, 369, 369, 468, 468, 470, 470, 499, 499, 501, 501, 506, 580, 588, 589], "frequencies_at_zone_boundary_cm-1": {"M": [26, 33, 35, 60, 62, 66, 85, 86, 88, 96, 100, 105, 110, 122, 123, 126, 138, 138, 139, 140, 159, 162, 164, 177, 201, 206, 211, 214, 216, 218, 243, 248, 276, 279, 280, 282, 320, 323, 366, 367, 391, 396, 478, 478, 489, 494, 498, 498, 512, 516, 529, 542, 593, 594], "A": [26, 26, 26, 26, 38, 38, 92, 92, 92, 92, 109, 109, 109, 109, 119, 119, 146, 146, 150, 150, 150, 150, 166, 166, 199, 199, 205, 205, 205, 205, 274, 274, 274, 274, 283, 283, 317, 317, 369, 369, 369, 369, 469, 469, 469, 469, 500, 500, 500, 500, 581, 581, 588, 588], "L": [34, 34, 46, 46, 71, 71, 77, 77, 93, 93, 100, 100, 119, 119, 127, 127, 138, 138, 141, 141, 157, 157, 171, 171, 204, 204, 212, 212, 217, 217, 246, 246, 275, 275, 282, 282, 321, 321, 366, 366, 393, 393, 478, 478, 493, 493, 496, 496, 514, 514, 536, 536, 593, 593]}, "dispersion_cm-1": {"(ζ, 0, 0)": {"ζ = 0": [0, 0, 0, 38, 38, 53, 86, 88, 97, 102, 102, 104, 106, 111, 121, 126, 144, 146, 146, 152, 154, 154, 168, 172, 175, 190, 205, 205, 205, 225, 266, 274, 274, 274, 283, 298, 313, 320, 369, 369, 369, 401, 468, 470, 470, 491, 499, 501, 501, 506, 564, 580, 588, 589], "ζ = 1/4*": [13, 37, 40, 44, 60, 63, 73, 82, 91, 96, 102, 105, 108, 118, 121, 130, 132, 135, 151, 154, 158, 167, 167, 173, 183, 185, 205, 209, 213, 222, 258, 265, 275, 276, 283, 287, 319, 321, 368, 368, 384, 398, 473, 474, 481, 495, 495, 496, 509, 513, 551, 553, 590, 593], "ζ = 1/2": [26, 33, 35, 60, 62, 66, 85, 86, 88, 96, 100, 105, 110, 122, 123, 126, 138, 138, 139, 140, 159, 162, 164, 177, 201, 206, 211, 214, 216, 218, 243, 248, 276, 279, 280, 282, 320, 323, 366, 367, 391, 396, 478, 478, 489, 494, 498, 498, 512, 516, 529, 542, 593, 594]}, "(ζ, ζ, 0)": {"ζ = 0": [0, 0, 0, 38, 38, 53, 86, 88, 97, 102, 102, 104, 106, 111, 121, 126, 144, 146, 146, 152, 154, 154, 168, 172, 175, 190, 205, 205, 205, 225, 266, 274, 274, 274, 283, 298, 313, 320, 369, 369, 369, 401, 468, 470, 470, 491, 499, 501, 501, 506, 564, 580, 588, 589], "ζ = 1/3*": [48, 48, 59, 66, 66, 70, 72, 72, 85, 85, 89, 95, 115, 115, 133, 137, 137, 138, 145, 145, 155, 155, 166, 177, 208, 210, 210, 214, 217, 217, 251, 251, 269, 271, 277, 277, 323, 323, 379, 379, 381, 383, 476, 476, 489, 494, 500, 500, 509, 527, 531, 531, 593, 593], "ζ = 1/2": [26, 33, 35, 60, 62, 66, 85, 86, 88, 96, 100, 105, 110, 122, 123, 126, 138, 138, 139, 140, 159, 162, 164, 177, 201, 206, 211, 214, 216, 218, 243, 248, 276, 279, 280, 282, 320, 323, 366, 367, 391, 396, 478, 478, 489, 494, 498, 498, 512, 516, 529, 542, 593, 594]}, "(0, 0, ζ)": {"ζ = 0": [0, 0, 0, 38, 38, 53, 86, 86, 102, 102, 104, 104, 111, 111, 112, 126, 144, 146, 146, 152, 154, 154, 168, 172, 175, 205, 205, 205, 205, 212, 274, 274, 274, 274, 283, 283, 313, 320, 369, 369, 369, 369, 468, 468, 470, 470, 499, 499, 501, 501, 580, 582, 588, 589], "ζ = 1/4*": [14, 14, 21, 35, 35, 49, 88, 88, 98, 98, 107, 107, 110, 110, 114, 124, 144, 147, 147, 150, 153, 153, 166, 167, 187, 205, 205, 205, 205, 209, 274, 274, 274, 274, 283, 283, 314, 319, 369, 369, 369, 369, 468, 468, 470, 470, 499, 499, 501, 501, 580, 581, 588, 589], "ζ = 1/2": [26, 26, 26, 26, 38, 38, 92, 92, 92, 92, 109, 109, 109, 109, 119, 119, 146, 146, 150, 150, 150, 150, 166, 166, 199, 199, 205, 205, 205, 205, 274, 274, 274, 274, 283, 283, 317, 317, 369, 369, 369, 369, 469, 469, 469, 469, 500, 500, 500, 500, 581, 581, 588, 588]}}, "density_of_states": {"bin_width_cm-1": 40, "percent_of_modes": [4, 10, 12, 14, 7, 9, 8, 4, 3, 7, 0, 4, 10, 4, 4]}, "mean_frequency_cm-1": 255, "mean_frequency_by_element_cm-1": {"K": 124, "Li": 335, "Hf": 152, "F": 281}, "debye_temperature_of_the_mean_frequency_K": 490, "widest_gap_cm-1": 67, "branch_groups": [{"branches": 30, "range_cm-1": [0, 225], "kinetic_energy_percent": {"F": 61, "K": 20, "Hf": 16}}, {"branches": 6, "range_cm-1": [243, 298], "kinetic_energy_percent": {"F": 74, "Li": 22}}, {"branches": 2, "range_cm-1": [313, 323], "kinetic_energy_percent": {"F": 96}}, {"branches": 4, "range_cm-1": [366, 401], "kinetic_energy_percent": {"Li": 82, "F": 16}}, {"branches": 10, "range_cm-1": [468, 582], "kinetic_energy_percent": {"F": 86}}, {"branches": 2, "range_cm-1": [588, 594], "kinetic_energy_percent": {"F": 98}}], "zero_point_energy_meV_per_atom": 47.5, "vibrational_free_energy_meV_per_atom": {"50 K": 47, "100 K": 43, "200 K": 27, "298 K": 2, "600 K": -114, "1000 K": -325}, "vibrational_entropy_J_per_K_mol_atoms": {"50 K": 3.7, "100 K": 9.8, "200 K": 20.4, "298 K": 28.3, "600 K": 44.3, "1000 K": 56.7}, "isochoric_heat_capacity_J_per_K_mol_atoms": {"50 K": 6.0, "100 K": 11.9, "200 K": 18.4, "298 K": 21.3, "600 K": 23.9, "1000 K": 24.6}, "isochoric_specific_heat_at_298_K_J_per_g_K": 0.567, "mean_on_site_force_constant_N_per_m": {"K": 41, "Li": 50, "Hf": 526, "F": 121}, "rms_displacement_along_one_axis_at_298_K_Å": {"K": 0.156, "Li": 0.166, "Hf": 0.13, "F": 0.169}, "rms_displacement_along_one_axis_at_0_K_Å": {"K": 0.064, "Li": 0.094, "Hf": 0.038, "F": 0.073}, "rms_displacement_by_axis_at_298_K_Å": {"K": {"c": 0.133, "perpendicular to c": 0.167}, "Li": {"c": 0.2, "perpendicular to c": 0.146}, "Hf": {"c": 0.147, "perpendicular to c": 0.121}, "F": {"c": 0.182, "perpendicular to c": 0.163}}}, "structure": {"cell": {"a": 5.361, "c": 11.434}, "sites": [["K", "2b", 0, 0, 0], ["Li", "2c", "1/3", "2/3", 0.25], ["Hf", "2d", "2/3", "1/3", 0.25], ["F", "12i", 0.0048, 0.3788, 0.6523]], "relaxed_in": "r²SCAN", "starting_structure": "a calculated one from the Alexandria database"}, "ground_state": {"method": "r²SCAN", "program": "dft", "energy_above_hull_meV_per_atom": 31, "magnetic_order": "none"}, "notes_on_the_results": {"notes": ["The optical frequencies at Γ are without the shift of the longitudinal modes, which takes none above the highest.", "The zone's boundary is listed only where a wave doubles the cell. The softest mode there has 47% of its kinetic energy on Hf, 30% on F and 22% on K. K moves furthest."]}, "run_times": {"this_property": ["r²SCAN single point (18 atoms, 72 k-points): 24 s on 4 vCPUs (Intel Xeon).", "r²SCAN single point, 47 runs: from 12 s (18 atoms, 72 k-points) to 52 s (36 atoms, 36 k-points) on 16 vCPUs (Intel Xeon), summing to 23 min.", "r²SCAN DFPT permittivity and Born charges with their ground state (18 atoms, 48 k-points, further k-points of its own for the field's response): 11 s on 16 vCPUs (Intel Xeon).", "phonopy, phonon spectrum and thermal properties from given force constants (18 atoms): 4 s on 4 vCPUs (AMD EPYC).", "phonopy, phonon density of states from given force constants (18 atoms): 2 s on 4 vCPUs (AMD EPYC).", "phonopy, phonon dispersion from given force constants (18 atoms): 1 s on 4 vCPUs (AMD EPYC).", "Together these used 6.2 vCPU-hours."]}}